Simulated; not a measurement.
{"formula": "Mg2Au", "space_group": "Pnma", "property": "phonon spectrum", "method": {"name": "harmonic phonons by finite displacements in r²SCAN", "program": "Our DFT code for the forces and phonopy 4.13 for the interpolation, with our own scripts for the force constants and sums", "known_error": "In our tests of r²SCAN, 11 of 136 crystals with a measured structure had an imaginary mode, and in 7 crystals whose lowest mode was at 20i to 73i cm⁻¹, VASP's lay within 9 cm⁻¹ of it."}, "notes": ["The electrons are smeared by 0.15 eV, which weakens any anomaly that comes from the Fermi surface.", "The zone's boundary is listed only where a wave doubles the cell.", "The k-points can move a metal's low modes far: in our tests a denser mesh raised one by half in one metal, and made a large imaginary one real in another.", "Wavevectors q are in the reciprocal axes of the conventional cell.", "The values leave out spin–orbit coupling."], "caution": "Some of these results are doubtful; see the notes after them.", "structure": {"cell": {"a": 6.098, "b": 4.448, "c": 8.4}, "sites": [["Mg", "4c", 0.0387, 0.25, 0.2], ["Mg", "4c", 0.1712, 0.25, 0.562], ["Au", "4c", 0.227, 0.25, 0.8841]], "relaxed_in": "r²SCAN", "starting_structure": "a measured one from the Crystallography Open Database"}, "values": {"has_imaginary_modes": null, "highest_frequency_cm-1": 292, "optical_frequencies_at_gamma_cm-1": [44, 48, 52, 64, 64, 66, 73, 74, 85, 140, 142, 154, 170, 172, 174, 174, 179, 183, 197, 197, 216, 219, 229, 235, 246, 257, 259, 260, 262, 262, 275, 280, 292], "frequencies_at_zone_boundary_cm-1": {"q = (1/2, 0, 0)": [19, 19, 42, 42, 50, 50, 58, 58, 65, 65, 83, 83, 148, 148, 168, 168, 176, 176, 186, 186, 189, 189, 198, 198, 231, 231, 245, 245, 249, 249, 263, 263, 270, 270, 278, 278], "q = (1/2, 0, 1/2)": [19, 19, 50, 50, 54, 54, 62, 62, 67, 67, 76, 76, 148, 148, 157, 157, 176, 176, 189, 189, 199, 199, 208, 208, 218, 218, 241, 241, 249, 249, 265, 265, 270, 270, 277, 277], "q = (1/2, 1/2, 0)": [21, 21, 21, 21, 64, 64, 64, 64, 83, 83, 83, 83, 149, 149, 149, 149, 172, 172, 172, 172, 201, 201, 201, 201, 233, 233, 233, 233, 258, 258, 258, 258, 281, 281, 281, 281], "q = (1/2, 1/2, 1/2)": [24, 24, 24, 24, 62, 62, 62, 62, 83, 83, 83, 83, 156, 156, 156, 156, 168, 168, 168, 168, 193, 193, 193, 193, 240, 240, 240, 240, 260, 260, 260, 260, 276, 276, 276, 276], "q = (0, 0, 1/2)": [32, 32, 38, 38, 62, 62, 66, 66, 69, 69, 73, 73, 148, 148, 152, 152, 171, 171, 176, 176, 198, 198, 201, 201, 236, 236, 240, 240, 241, 241, 268, 268, 273, 273, 284, 284], "q = (0, 1/2, 0)": [52, 52, 54, 54, 61, 61, 69, 69, 80, 80, 83, 83, 141, 141, 148, 148, 162, 162, 167, 167, 194, 194, 213, 213, 221, 221, 239, 239, 252, 252, 274, 274, 277, 277, 286, 286], "q = (0, 1/2, 1/2)": [54, 54, 58, 58, 62, 62, 71, 71, 82, 82, 83, 83, 137, 137, 150, 150, 165, 165, 169, 169, 190, 190, 212, 212, 230, 230, 233, 233, 254, 254, 259, 259, 281, 281, 287, 287]}, "dispersion_cm-1": {"(ζ, 0, 0)": {"ζ = 0": [0, 0, 0, 44, 48, 51, 64, 64, 66, 73, 74, 85, 140, 142, 154, 170, 172, 174, 174, 179, 183, 197, 197, 216, 219, 229, 235, 246, 257, 259, 260, 262, 262, 275, 280, 292], "ζ = 1/4*": [20, 28, 30, 36, 43, 54, 59, 62, 63, 71, 79, 85, 140, 154, 157, 164, 170, 177, 179, 184, 187, 197, 197, 211, 224, 229, 240, 243, 255, 255, 261, 262, 268, 271, 277, 286], "ζ = 1/2": [19, 19, 42, 42, 50, 50, 58, 58, 65, 65, 83, 83, 148, 148, 168, 168, 176, 176, 186, 186, 189, 189, 198, 198, 231, 231, 245, 245, 249, 249, 263, 263, 270, 270, 278, 278]}, "(0, ζ, 0)": {"ζ = 0": [0, 0, 0, 44, 48, 51, 64, 64, 66, 73, 74, 85, 140, 142, 154, 170, 172, 174, 174, 179, 183, 197, 197, 216, 219, 229, 235, 246, 257, 259, 260, 262, 262, 275, 280, 292], "ζ = 1/4*": [37, 39, 49, 53, 61, 62, 63, 68, 69, 73, 76, 81, 144, 145, 152, 157, 160, 163, 170, 180, 185, 188, 208, 219, 222, 233, 233, 238, 246, 259, 263, 272, 274, 279, 283, 286], "ζ = 1/2": [52, 52, 54, 54, 61, 61, 69, 69, 80, 80, 83, 83, 141, 141, 148, 148, 162, 162, 167, 167, 194, 194, 213, 213, 221, 221, 239, 239, 252, 252, 274, 274, 277, 277, 286, 286]}, "(0, 0, ζ)": {"ζ = 0": [0, 0, 0, 44, 48, 51, 64, 64, 66, 73, 74, 85, 140, 142, 154, 170, 172, 174, 174, 179, 183, 197, 197, 216, 219, 229, 235, 246, 257, 259, 260, 262, 262, 275, 280, 292], "ζ = 1/4*": [17, 21, 37, 44, 48, 53, 64, 67, 67, 72, 73, 82, 142, 144, 154, 164, 169, 171, 172, 184, 189, 197, 198, 210, 226, 233, 236, 243, 249, 251, 264, 266, 270, 276, 278, 290], "ζ = 1/2": [32, 32, 38, 38, 62, 62, 66, 66, 69, 69, 73, 73, 148, 148, 152, 152, 171, 171, 176, 176, 198, 198, 201, 201, 236, 236, 240, 240, 241, 241, 268, 268, 273, 273, 284, 284]}}, "density_of_states": {"bin_width_cm-1": 20, "percent_of_modes": [1, 4, 10, 14, 4, 0, 0, 10, 9, 9, 5, 9, 8, 13, 4], "percent_imaginary": 0.5}, "mean_frequency_cm-1": null, "zero_point_energy_meV_per_atom": null, "vibrational_entropy_J_per_K_mol_atoms": null, "isochoric_heat_capacity_J_per_K_mol_atoms": null}, "ground_state": {"method": "r²SCAN", "program": "our DFT code", "energy_above_hull_meV_per_atom": 0, "magnetic_order": "none"}, "notes_on_the_results": {"notes": ["The force constants are from frozen waves at 10 distinct wavevectors, on a superlattice that is at least 15 Å across. The softest waves were calculated again with more k-points. One more wave was calculated, where the interpolation was imaginary. 2 further waves were calculated apart, and the interpolation doesn't use them.", "It isn't settled whether any mode is imaginary. The lowest calculated mode is 17i cm⁻¹ at q = (1/2, 1/4, 0). That mode's stiffness is within the calculation's noise of zero. It has 81% of its kinetic energy on Au and 19% on Mg.", "The sums over the modes don't count as values, since they need every mode to be real, which is in doubt. With every imaginary mode, which is 0.5% of all, taken as a real one of the same size, the sums over the zone give a mean frequency of 163 cm⁻¹, a zero-point energy of 30.3 meV per atom, and at 298 K an entropy of 36.8 and a heat capacity of 23.4 J/(K·mol of atoms). The lowest gap in the spectrum runs from 85 to 137 cm⁻¹.", "The dispersion's lines are in the reciprocal axes of the conventional cell, and run from Γ up to the wave that doubles the primitive cell. A point with * is interpolated, which is least sure for the lowest branches, and can make a real mode imaginary. Here the interpolation may well make the lowest modes too soft."]}, "run_times": {"this_property": ["Our DFT code, r²SCAN single point, 129 runs: from 14 s (12 atoms, 420 k-points) to 8.1 min (96 atoms, 90 k-points) on 16 vCPUs (AMD EPYC), summing to 4.9 h.", "Our DFT code, r²SCAN single point (12 atoms, 384 k-points): 38 s on 4 vCPUs (AMD EPYC).", "phonopy, phonon spectrum and thermal properties from given force constants (12 atoms): 2 s on 4 vCPUs (AMD EPYC).", "phonopy, phonon density of states from given force constants (12 atoms): 2 s on 4 vCPUs (AMD EPYC).", "phonopy, phonon dispersion from given force constants (12 atoms): 2 s on 4 vCPUs (AMD EPYC).", "Together these used 78 vCPU-hours."]}}